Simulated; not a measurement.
{"material": "Tb on Cd₂SeTe(001)", "family": "semiconductors under one contact", "design": {"semiconductor": "Cd2SeTe", "face": "(001)", "contact": "Tb"}, "name": "Tb on Cd₂SeTe(001)", "semiconductor": "Cd2SeTe", "semiconductor_face": "(001)", "contact": "Tb", "contact_structure": "hcp", "contact_space_group": "P6_3/mmc", "spin": "none, so any magnetic order is left out", "terminating_element": null, "segregated_element": null, "method": "Periodic cells of alternating semiconductor and contact, each with two interfaces and its own orientation of the contact, which takes the strain. The learned potential PET-MAD chose each cell's endings and arrangement. Our DFT code then relaxed all but the semiconductor's middle in r²SCAN (PAW, 480 eV). A barrier joins r²SCAN's Fermi level to the bulk's HSE06 band edges through the electrostatic potential in that middle, with spin–orbit coupling in the valence edge. It and the interface energy are means of the cell's two interfaces. The interface energy is against the bulk semiconductor and the strained contact, whose strain energy is the learned potential's, at the chemical potentials given, which are in the middle of any range that is left free, and against the pure element for any added atoms. That with no reservoir has each cell at the potentials that favour it least, of those that the two crystals allow with the difference between the two mixed elements held as given. A relaxation has settled once its forces are under 0.12 eV/Å and the next step promises under 0.03 eV, or once they are under 0.35 eV/Å and two steps have gained under 0.03 eV.", "check_against_measurements": {"summary": "The calculated electron barriers were compared with 84 published values, for cleanly laid metals and a few silicides on 16 semiconductors, and their difference between two semiconductors under one contact was 0.42 eV off (root mean square), or 0.38 eV without two partly finished cases. Diamond, SiC, GaN and ZnO were then set aside, as their barriers had been 0.6 to 1.2 eV off in separate checks of changing the contact, and on the other eleven it was 0.30 eV off, against 0.58 eV for predicting none, with barriers that were 0.16 eV too low on average, and nearly 0.4 eV on ZnS, ZnTe and CdTe. The difference between two contacts on one III–V crystal was worse than predicting none, and so was that between two nitrides or other such compounds on Si or Ge. On Ge, counting a later comparison, six of the seven contacts that were calculated under 0.35 eV measure 0.49 to 0.60. The ordered alloys, InAs, GaSb, AlSb, AlP, BP, BAs, BeTe, CdSe, the polar faces of CdS, compound contacts on any of these but Si and Ge, hole barriers, interface energies and the effect of changing the face are unchecked.", "properties": {"electron barrier": {"bar": "missed, with an error in a change of 0.42 eV, against a bar of 0.40 and 1.50 for predicting no change, once two partly finished cases are counted", "least_change_taken_as_resolved": "0.45 eV"}}, "failed": {"a barrier's change between two contacts on one III–V crystal": "an error in a change of 0.22 eV, against a bar of 0.40 and 0.17 for predicting no change", "a barrier's change between two nitrides or other such compounds on Si or Ge": "an error in a change of 0.36 eV, against a bar of 0.40 and 0.26 for predicting no change"}}, "known_limit": "Where our DFT code holds a lanthanide's 4f shell in the core, it uses pslibrary's PAW files with an added f projector. That projector was set by agreement with VASP, so a repeat in VASP isn't wholly independent.", "notes": ["the 4f electrons of Tb are held in the core, as for a trivalent atom", "every interface is clean and at 0 K; the search lets the outer 3 to 4 Å of each crystal mix, which for a reactive metal can take up most or all of the contact, as that may be only 11 Å thick", "the search is short and can miss the lowest arrangement, and the barriers have no image lowering or band bending", "the k-mesh is shifted to leave out the zone's centre, so states at a band's very edge aren't sampled; a negative barrier means that the Fermi level lies in the band, and its size is rough", "VASP supplied the band edges' small steps from the k-mesh to the true extrema, and the spin–orbit shift", "the learned potential was given Y in place of Tb", "the two mixed elements' chemical potentials differ as the energies of formation of CdSe and CdTe do, or as nearly as the contact allows", "Cd₂SeTe is an ordered crystal, which stands for the alloy with equal parts", "a parent compound's calculated gap is 0.2 to 0.4 eV too narrow, so this crystal's is probably narrower than the real alloy's"], "caution": "Some of these results are doubtful; see the notes after them.", "electron_barrier_eV": -0.15, "hole_barrier_eV": 1.25, "hse06_band_gap_eV": 1.1, "interface_energy_J_per_m2": -2.81, "interface_energy_with_no_reservoir_J_per_m2": -2.38, "values_are": "means over the cells", "cells_without_a_result": 0, "barrier_standard_error_eV": 0.1, "barrier_standard_error_is": "from the 0.14 eV by which such a contact's cells usually scatter", "chemical_potentials_against_the_elements_eV": {"Cd": -0.55, "Se": -0.95, "Te": -0.55, "Tb": 0.0}, "cells": [{"contact_face": "(0001)", "contact_strains_percent": [4.6, 0.6], "area_angstrom2": 60.8, "formula": "Cd27Se19Tb28Te15", "electron_barrier_eV": -0.19, "hole_barrier_eV": 1.29, "interface_energy_J_per_m2": -2.81, "rough_electron_barriers_at_the_semiconductors_upper_and_lower_faces_from_the_field_in_its_middle_eV": [-0.1, -0.29], "k_mesh": [4, 4, 1], "largest_force_eV_per_angstrom": 0.074, "relaxation_settled": true, "thickest_mixed_layer_angstrom": 4.3, "contact_atoms": 28, "contact_atoms_over_3.6_angstrom_from_the_semiconductors": 10, "structure_from_the_learned_potential": {"lattice_angstrom": [[4.5, 4.501, 0.0], [-9.0, 4.501, 0.0], [-3.418, -0.398, 45.315]], "species": ["Tb", "Tb", "Tb", "Tb", "Tb", "Se", "Se", "Se", "Tb", "Tb", "Se", "Tb", "Tb", "Se", "Cd", "Cd", "Cd", "Tb", "Te", "Te", "Te", "Cd", "Cd", "Cd", "Se", "Se", "Se", "Cd", "Cd", "Cd", "Te", "Te", "Te", "Cd", "Cd", "Cd", "Se", "Se", "Se", "Cd", "Cd", "Cd", "Te", "Te", "Te", "Cd", "Cd", "Cd", "Se", "Se", "Se", "Cd", "Cd", "Cd", "Te", "Te", "Te", "Cd", "Cd", "Cd", "Se", "Cd", "Se", "Cd", "Se", "Cd", "Tb", "Tb", "Tb", "Te", "Te", "Te", "Se", "Se", "Tb", "Tb", "Tb", "Tb", "Tb", "Tb", "Tb", "Tb", "Tb", "Tb", "Tb", "Tb", "Tb", "Tb", "Tb"], "cartesian_positions_angstrom": [[-2.513, 3.271, -19.09], [-5.121, 6.022, -19.006], [0.379, 0.549, -18.963], [-1.442, 6.762, -18.776], [1.047, 4.125, -18.636], [-6.484, 4.416, -17.077], [3.37, 3.608, -17.068], [-1.328, 4.572, -16.797], [-1.808, 1.724, -16.05], [-4.021, 4.418, -15.738], [0.711, 2.268, -15.117], [-3.793, 8.439, -14.968], [-0.162, 4.878, -14.129], [2.686, 4.708, -13.64], [-5.733, 3.563, -13.293], [-3.256, 5.884, -13.214], [-2.542, 3.036, -13.026], [-6.656, 6.621, -12.799], [-0.141, 2.419, -11.141], [-0.032, 6.609, -11.103], [-4.476, 6.72, -10.758], [0.011, 0.18, -9.338], [-4.521, 4.334, -9.26], [0.016, 4.441, -9.201], [-6.777, 4.503, -7.827], [2.284, 4.522, -7.828], [-2.263, 4.48, -7.813], [-2.25, 6.751, -6.324], [-6.75, 6.751, -6.324], [-2.25, 2.25, -6.324], [0.0, 6.751, -4.631], [-4.5, 6.751, -4.631], [0.0, 2.25, -4.631], [-4.5, 4.501, -2.94], [0.0, 0.0, -2.94], [0.0, 4.501, -2.94], [-6.75, 4.501, -1.47], [2.25, 4.501, -1.47], [-2.25, 4.501, -1.47], [-2.25, 6.751, 0.0], [-6.75, 6.751, 0.0], [-2.25, 2.25, 0.0], [0.0, 6.751, 1.693], [-4.5, 6.751, 1.693], [0.0, 2.25, 1.693], [-4.5, 4.501, 3.384], [0.0, 0.0, 3.384], [0.0, 4.501, 3.384], [-6.75, 4.501, 4.854], [2.25, 4.501, 4.854], [-2.25, 4.501, 4.854], [-2.25, 6.751, 6.324], [-6.75, 6.751, 6.324], [-2.25, 2.25, 6.324], [-0.01, 6.678, 8.072], [-4.488, 6.823, 8.043], [0.002, 2.166, 8.048], [-3.783, 4.497, 9.425], [-0.899, 4.376, 9.514], [-8.615, 4.499, 9.8], [-6.633, 5.111, 11.61], [-2.547, 5.503, 11.714], [3.368, 4.162, 11.985], [-4.868, 3.139, 12.039], [-0.271, 3.56, 12.12], [-2.379, 2.034, 12.645], [-3.381, 7.891, 13.533], [1.804, 2.575, 13.654], [-0.498, 5.415, 14.206], [-6.321, 4.943, 15.611], [3.497, 4.18, 15.623], [-2.871, 5.835, 15.803], [-0.048, 3.22, 15.93], [-3.637, 2.32, 16.143], [2.008, 2.568, 17.819], [-1.57, 1.691, 17.853], [-3.424, 7.995, 17.879], [-0.681, 5.249, 17.919], [-4.346, 4.327, 17.946], [-4.929, 6.461, 20.713], [-1.339, 7.34, 20.77], [1.397, 4.651, 20.741], [0.489, 1.074, 20.717], [-2.219, 3.742, 20.745], [-3.455, 7.981, 23.545], [-4.277, 4.38, 23.595], [-1.604, 1.74, 23.612], [2.066, 2.572, 23.588], [-0.719, 5.223, 23.608]]}, "structure_relaxed_in_r2scan": {"lattice_angstrom": [[4.5, 4.501, 0.0], [-9.0, 4.501, 0.0], [-3.445, -0.448, 45.26]], "species": ["Tb", "Tb", "Tb", "Tb", "Tb", "Se", "Se", "Se", "Tb", "Tb", "Se", "Tb", "Tb", "Se", "Cd", "Cd", "Cd", "Tb", "Te", "Te", "Te", "Cd", "Cd", "Cd", "Se", "Se", "Se", "Cd", "Cd", "Cd", "Te", "Te", "Te", "Cd", "Cd", "Cd", "Se", "Se", "Se", "Cd", "Cd", "Cd", "Te", "Te", "Te", "Cd", "Cd", "Cd", "Se", "Se", "Se", "Cd", "Cd", "Cd", "Te", "Te", "Te", "Cd", "Cd", "Cd", "Se", "Cd", "Se", "Cd", "Se", "Cd", "Tb", "Tb", "Tb", "Te", "Te", "Te", "Se", "Se", "Tb", "Tb", "Tb", "Tb", "Tb", "Tb", "Tb", "Tb", "Tb", "Tb", "Tb", "Tb", "Tb", "Tb", "Tb"], "cartesian_positions_angstrom": [[-2.494, 3.328, -19.089], [-5.113, 6.059, -19.036], [0.353, 0.587, -18.973], [-1.414, 6.766, -18.774], [1.001, 4.181, -18.708], [-6.506, 4.422, -17.077], [3.266, 3.645, -17.071], [-1.258, 4.59, -16.718], [-1.867, 1.734, -16.022], [-4.012, 4.479, -15.824], [0.674, 2.179, -15.043], [-3.855, 8.384, -15.031], [-0.172, 4.692, -13.947], [2.687, 4.637, -13.585], [-5.763, 3.455, -13.36], [-3.274, 5.841, -13.222], [-2.73, 2.958, -13.133], [-6.607, 6.54, -12.786], [-0.13, 2.423, -11.148], [-0.056, 6.647, -11.026], [-4.417, 6.738, -10.731], [0.012, 0.19, -9.335], [-4.5, 4.376, -9.222], [0.059, 4.426, -9.209], [-6.774, 4.511, -7.8], [2.303, 4.522, -7.796], [-2.226, 4.483, -7.787], [-2.25, 6.751, -6.324], [-6.75, 6.751, -6.324], [-2.25, 2.25, -6.324], [0.0, 6.751, -4.631], [-4.5, 6.751, -4.631], [0.0, 2.25, -4.631], [-4.5, 4.501, -2.94], [0.0, 0.0, -2.94], [0.0, 4.501, -2.94], [-6.75, 4.501, -1.47], [2.25, 4.501, -1.47], [-2.25, 4.501, -1.47], [-2.25, 6.751, 0.0], [-6.75, 6.751, 0.0], [-2.25, 2.25, 0.0], [0.0, 6.751, 1.693], [-4.5, 6.751, 1.693], [0.0, 2.25, 1.693], [-4.5, 4.501, 3.384], [0.0, 0.0, 3.384], [0.0, 4.501, 3.384], [-6.75, 4.501, 4.854], [2.25, 4.501, 4.854], [-2.25, 4.501, 4.854], [-2.25, 6.751, 6.324], [-6.75, 6.751, 6.324], [-2.25, 2.25, 6.324], [0.005, 6.716, 8.043], [-4.492, 6.832, 8.011], [0.012, 2.214, 8.032], [-3.721, 4.539, 9.439], [-0.871, 4.421, 9.549], [-8.604, 4.529, 9.762], [-6.752, 5.059, 11.636], [-2.522, 5.458, 11.794], [3.384, 3.929, 11.876], [-4.668, 3.277, 12.029], [-0.435, 3.46, 12.178], [-2.363, 1.706, 12.901], [-3.435, 7.876, 13.554], [1.751, 2.599, 13.624], [-0.521, 5.374, 14.257], [-6.344, 4.971, 15.606], [3.467, 4.211, 15.626], [-2.881, 5.864, 15.86], [-0.067, 3.236, 15.992], [-3.676, 2.334, 16.172], [2.008, 2.593, 17.829], [-1.597, 1.714, 17.899], [-3.442, 8.037, 17.892], [-0.697, 5.268, 17.988], [-4.38, 4.345, 17.982], [-4.965, 6.461, 20.725], [-1.385, 7.332, 20.813], [1.372, 4.632, 20.773], [0.458, 1.084, 20.739], [-2.284, 3.718, 20.755], [-3.476, 8.024, 23.464], [-4.279, 4.428, 23.525], [-1.598, 1.763, 23.54], [2.047, 2.62, 23.529], [-0.714, 5.246, 23.512]]}}, {"contact_face": "(0001)", "contact_strains_percent": [0.6, -3.2], "area_angstrom2": 101.3, "formula": "Cd45Se27Tb42Te26", "electron_barrier_eV": -0.12, "hole_barrier_eV": 1.21, "interface_energy_J_per_m2": -2.8, "rough_electron_barriers_at_the_semiconductors_upper_and_lower_faces_from_the_field_in_its_middle_eV": [0.05, -0.28], "k_mesh": [4, 2, 1], "largest_force_eV_per_angstrom": 0.064, "relaxation_settled": true, "thickest_mixed_layer_angstrom": 8.9, "contact_atoms": 42, "contact_atoms_over_3.6_angstrom_from_the_semiconductors": 3, "structure_from_the_learned_potential": {"lattice_angstrom": [[4.5, 4.501, 0.0], [-13.501, 9.002, 0.0], [4.626, -1.431, 42.609]], "species": ["Se", "Se", "Tb", "Tb", "Tb", "Tb", "Tb", "Tb", "Tb", "Tb", "Se", "Se", "Tb", "Tb", "Se", "Tb", "Tb", "Tb", "Se", "Te", "Tb", "Cd", "Tb", "Cd", "Se", "Cd", "Tb", "Cd", "Cd", "Tb", "Te", "Te", "Te", "Te", "Tb", "Cd", "Cd", "Cd", "Cd", "Cd", "Se", "Se", "Se", "Se", "Se", "Cd", "Cd", "Cd", "Cd", "Cd", "Te", "Te", "Te", "Te", "Te", "Cd", "Cd", "Cd", "Cd", "Cd", "Se", "Se", "Se", "Se", "Se", "Cd", "Cd", "Cd", "Cd", "Cd", "Te", "Te", "Te", "Te", "Te", "Cd", "Cd", "Cd", "Cd", "Cd", "Se", "Se", "Se", "Se", "Se", "Cd", "Cd", "Cd", "Cd", "Cd", "Te", "Te", "Te", "Te", "Te", "Cd", "Cd", "Cd", "Cd", "Cd", "Cd", "Cd", "Cd", "Se", "Se", "Se", "Cd", "Se", "Cd", "Tb", "Tb", "Tb", "Tb", "Tb", "Tb", "Te", "Te", "Te", "Te", "Te", "Te", "Se", "Tb", "Tb", "Tb", "Tb", "Tb", "Tb", "Tb", "Tb", "Tb", "Tb", "Tb", "Tb", "Tb", "Tb", "Tb", "Tb", "Tb", "Tb"], "cartesian_positions_angstrom": [[-8.352, 11.008, -19.632], [-0.76, 6.453, -19.603], [-9.35, 8.163, -19.25], [0.695, 0.452, -19.212], [-3.748, 4.82, -19.145], [-7.092, 5.803, -18.102], [-6.114, 9.373, -18.604], [-0.247, 3.701, -18.579], [1.972, 5.93, -18.632], [-10.244, 11.555, -17.455], [-3.997, 7.537, -17.947], [-11.091, 8.905, -17.044], [-1.31, 7.03, -16.808], [-8.962, 7.567, -15.851], [-6.817, 9.78, -15.9], [0.036, 1.218, -15.981], [-2.523, 3.725, -16.004], [1.086, 4.651, -15.251], [-9.762, 12.234, -14.726], [-6.917, 5.48, -14.919], [-4.803, 7.899, -15.085], [-2.23, 5.884, -13.809], [-7.566, 10.822, -13.44], [-4.197, 2.903, -13.629], [-10.065, 8.422, -13.335], [-1.0, 2.973, -13.519], [2.091, 1.986, -12.754], [-4.722, 5.743, -12.454], [1.788, 5.102, -12.233], [-8.134, 6.634, -12.251], [-5.702, 8.767, -12.164], [-9.094, 11.027, -10.821], [-0.654, 6.631, -10.807], [-0.234, 2.155, -10.732], [-2.657, 4.078, -10.734], [-6.23, 4.981, -10.243], [-8.885, 8.37, -9.392], [-4.671, 10.055, -9.279], [-8.854, 13.26, -9.132], [0.137, 4.507, -8.975], [-11.134, 8.998, -7.806], [-6.991, 4.516, -7.786], [-6.723, 9.035, -7.867], [2.368, 4.495, -7.743], [-2.346, 4.447, -7.927], [-6.75, 11.252, -6.324], [-2.25, 6.751, -6.324], [-6.75, 6.751, -6.324], [-11.251, 11.252, -6.324], [-2.25, 2.25, -6.324], [-9.0, 6.751, -4.631], [0.0, 6.751, -4.631], [-4.5, 6.751, -4.631], [-9.0, 11.252, -4.631], [0.0, 2.25, -4.631], [-9.0, 9.002, -2.94], [-4.5, 4.501, -2.94], [-4.5, 9.002, -2.94], [0.0, 0.0, -2.94], [0.0, 4.501, -2.94], [-11.251, 9.002, -1.47], [-6.75, 4.501, -1.47], [-6.75, 9.002, -1.47], [2.25, 4.501, -1.47], [-2.25, 4.501, -1.47], [-6.75, 11.252, 0.0], [-2.25, 6.751, 0.0], [-6.75, 6.751, 0.0], [-11.251, 11.252, 0.0], [-2.25, 2.25, 0.0], [-9.0, 6.751, 1.693], [0.0, 6.751, 1.693], [-4.5, 6.751, 1.693], [-9.0, 11.252, 1.693], [0.0, 2.25, 1.693], [-9.0, 9.002, 3.384], [-4.5, 4.501, 3.384], [-4.5, 9.002, 3.384], [0.0, 0.0, 3.384], [0.0, 4.501, 3.384], [-11.251, 9.002, 4.854], [-6.75, 4.501, 4.854], [-6.75, 9.002, 4.854], [2.25, 4.501, 4.854], [-2.25, 4.501, 4.854], [-6.75, 11.252, 6.324], [-2.25, 6.751, 6.324], [-6.75, 6.751, 6.324], [-11.251, 11.252, 6.324], [-2.25, 2.25, 6.324], [-9.018, 6.686, 8.025], [-0.019, 6.667, 8.087], [-4.472, 6.544, 8.022], [-9.007, 11.386, 8.02], [0.002, 2.216, 8.067], [-5.334, 8.836, 9.343], [-8.284, 9.072, 9.32], [0.182, 4.429, 9.85], [4.274, 4.531, 9.902], [-4.707, 4.223, 9.959], [2.186, 4.405, 11.624], [-5.521, 6.092, 11.815], [-6.889, 8.615, 11.681], [-1.914, 2.764, 12.534], [-11.484, 8.33, 11.813], [-1.591, 6.852, 12.281], [-9.348, 9.61, 12.901], [-8.691, 5.767, 12.291], [2.657, 2.81, 13.774], [-0.276, 4.776, 13.58], [0.194, 0.846, 13.265], [-4.176, 3.954, 13.643], [-3.782, 7.88, 13.698], [-6.551, 10.917, 13.811], [-7.359, 7.147, 14.319], [1.045, 6.354, 16.114], [0.493, 2.798, 15.811], [-2.649, 5.541, 15.684], [-8.68, 12.207, 15.668], [-6.472, 4.685, 15.697], [-9.633, 8.088, 16.075], [-5.657, 8.776, 15.771], [0.754, 4.476, 18.725], [-0.807, 0.805, 17.536], [-4.129, 10.092, 17.844], [-10.681, 10.764, 17.551], [-4.99, 6.457, 17.572], [-2.545, 3.732, 18.357], [-7.446, 8.938, 18.038], [-1.427, 7.189, 17.993], [-11.696, 7.667, 18.534], [-3.738, 7.908, 20.455], [-4.726, 4.503, 20.629], [-6.235, 10.361, 21.447], [-7.092, 6.774, 20.57], [-9.997, 12.382, 20.602], [-9.584, 9.209, 20.767], [-2.616, 2.124, 21.714], [0.762, 1.555, 20.498], [-1.421, 5.376, 21.245]]}, "structure_relaxed_in_r2scan": {"lattice_angstrom": [[4.5, 4.501, 0.0], [-13.501, 9.002, 0.0], [4.419, -1.52, 42.539]], "species": ["Se", "Se", "Tb", "Tb", "Tb", "Tb", "Tb", "Tb", "Tb", "Tb", "Se", "Se", "Tb", "Tb", "Se", "Tb", "Tb", "Tb", "Se", "Te", "Tb", "Cd", "Tb", "Cd", "Se", "Cd", "Tb", "Cd", "Cd", "Tb", "Te", "Te", "Te", "Te", "Tb", "Cd", "Cd", "Cd", "Cd", "Cd", "Se", "Se", "Se", "Se", "Se", "Cd", "Cd", "Cd", "Cd", "Cd", "Te", "Te", "Te", "Te", "Te", "Cd", "Cd", "Cd", "Cd", "Cd", "Se", "Se", "Se", "Se", "Se", "Cd", "Cd", "Cd", "Cd", "Cd", "Te", "Te", "Te", "Te", "Te", "Cd", "Cd", "Cd", "Cd", "Cd", "Se", "Se", "Se", "Se", "Se", "Cd", "Cd", "Cd", "Cd", "Cd", "Te", "Te", "Te", "Te", "Te", "Cd", "Cd", "Cd", "Cd", "Cd", "Cd", "Cd", "Cd", "Se", "Se", "Se", "Cd", "Se", "Cd", "Tb", "Tb", "Tb", "Tb", "Tb", "Tb", "Te", "Te", "Te", "Te", "Te", "Te", "Se", "Tb", "Tb", "Tb", "Tb", "Tb", "Tb", "Tb", "Tb", "Tb", "Tb", "Tb", "Tb", "Tb", "Tb", "Tb", "Tb", "Tb", "Tb"], "cartesian_positions_angstrom": [[-8.336, 11.141, -19.608], [-0.605, 6.631, -19.583], [-9.411, 8.252, -19.246], [0.764, 0.702, -19.208], [-3.798, 4.798, -19.129], [-7.091, 5.872, -18.175], [-6.218, 9.487, -18.543], [-0.509, 3.829, -18.585], [2.005, 5.698, -18.688], [-9.519, 11.312, -17.031], [-4.123, 7.54, -18.182], [-11.15, 8.923, -16.973], [-1.426, 7.055, -16.819], [-8.911, 7.662, -15.936], [-7.0, 9.963, -15.904], [0.12, 1.364, -15.976], [-2.566, 3.682, -16.088], [1.148, 4.596, -15.255], [-9.654, 12.52, -14.45], [-6.978, 5.446, -15.0], [-4.941, 7.968, -15.259], [-2.388, 5.914, -13.96], [-7.601, 10.898, -13.372], [-4.227, 2.804, -13.67], [-10.005, 8.411, -13.334], [-1.098, 2.984, -13.562], [2.048, 1.929, -12.818], [-4.76, 5.786, -12.449], [1.802, 5.023, -12.168], [-8.118, 6.543, -12.282], [-5.756, 8.738, -12.262], [-9.182, 11.026, -10.753], [-0.505, 6.602, -10.724], [-0.298, 2.138, -10.779], [-2.657, 4.204, -10.724], [-6.38, 4.809, -10.328], [-8.919, 8.367, -9.409], [-4.614, 10.003, -9.277], [-8.84, 13.261, -9.13], [0.167, 4.405, -8.942], [-11.14, 9.0, -7.779], [-6.915, 4.508, -7.738], [-6.714, 9.031, -7.86], [2.397, 4.492, -7.704], [-2.311, 4.452, -7.897], [-6.75, 11.252, -6.324], [-2.25, 6.751, -6.324], [-6.75, 6.751, -6.324], [-11.251, 11.252, -6.324], [-2.25, 2.25, -6.324], [-9.0, 6.751, -4.631], [0.0, 6.751, -4.631], [-4.5, 6.751, -4.631], [-9.0, 11.252, -4.631], [0.0, 2.25, -4.631], [-9.0, 9.002, -2.94], [-4.5, 4.501, -2.94], [-4.5, 9.002, -2.94], [0.0, 0.0, -2.94], [0.0, 4.501, -2.94], [-11.251, 9.002, -1.47], [-6.75, 4.501, -1.47], [-6.75, 9.002, -1.47], [2.25, 4.501, -1.47], [-2.25, 4.501, -1.47], [-6.75, 11.252, 0.0], [-2.25, 6.751, 0.0], [-6.75, 6.751, 0.0], [-11.251, 11.252, 0.0], [-2.25, 2.25, 0.0], [-9.0, 6.751, 1.693], [0.0, 6.751, 1.693], [-4.5, 6.751, 1.693], [-9.0, 11.252, 1.693], [0.0, 2.25, 1.693], [-9.0, 9.002, 3.384], [-4.5, 4.501, 3.384], [-4.5, 9.002, 3.384], [0.0, 0.0, 3.384], [0.0, 4.501, 3.384], [-11.251, 9.002, 4.854], [-6.75, 4.501, 4.854], [-6.75, 9.002, 4.854], [2.25, 4.501, 4.854], [-2.25, 4.501, 4.854], [-6.75, 11.252, 6.324], [-2.25, 6.751, 6.324], [-6.75, 6.751, 6.324], [-11.251, 11.252, 6.324], [-2.25, 2.25, 6.324], [-9.014, 6.713, 8.034], [-0.01, 6.689, 8.088], [-4.481, 6.511, 7.985], [-9.007, 11.349, 8.014], [0.004, 2.215, 8.04], [-5.303, 8.81, 9.316], [-8.307, 9.079, 9.451], [0.185, 4.415, 9.851], [4.259, 4.514, 9.89], [-4.576, 4.215, 10.05], [2.172, 4.452, 11.644], [-5.477, 6.097, 11.834], [-6.756, 8.626, 11.695], [-1.907, 2.799, 12.472], [-11.497, 8.267, 11.733], [-1.645, 6.856, 12.279], [-9.337, 9.629, 12.608], [-8.762, 5.757, 12.285], [2.78, 2.771, 13.731], [-0.301, 4.788, 13.571], [0.233, 0.878, 13.166], [-4.208, 3.953, 13.65], [-3.781, 7.862, 13.773], [-6.65, 10.935, 13.845], [-7.333, 7.098, 14.268], [1.054, 6.363, 16.037], [0.567, 2.734, 15.71], [-2.676, 5.55, 15.714], [-8.693, 12.395, 15.636], [-6.466, 4.715, 15.744], [-9.569, 8.12, 15.965], [-5.723, 8.761, 15.811], [0.73, 4.378, 18.513], [-0.738, 0.94, 17.685], [-4.151, 10.058, 17.892], [-10.57, 10.834, 17.596], [-4.997, 6.464, 17.695], [-2.596, 3.753, 18.298], [-7.519, 8.917, 18.122], [-1.429, 7.212, 18.003], [-11.619, 7.71, 18.337], [-3.72, 7.883, 20.542], [-4.701, 4.538, 20.644], [-6.308, 10.335, 21.399], [-7.154, 6.674, 20.64], [-9.837, 12.354, 20.58], [-9.693, 9.167, 20.746], [-2.684, 2.061, 21.511], [0.789, 1.55, 20.501], [-1.402, 5.312, 21.13]]}}], "notes_on_the_results": {"notes": ["in cells 1 and 2 the two interfaces together are rich in the semiconductor's anions, as the search could choose among a face's endings and add atoms; a real contact with fewer to draw on could have another barrier", "at electron barriers under 0.14 eV the Fermi level is inside r²SCAN's own conduction band, whose electrons may hold the barrier up", "in all of its cells the two crystals have mixed, so the interface isn't abrupt: the barrier there is that of the mixed layer found, and not of the contact's own crystal and face, and the interface energy includes the heat of that reaction, as far as this thin cell and short search let it go", "the search could add or remove atoms at the chemical potentials given, as if from a reservoir, and the interface energy includes what that gained; had the two crystals been their only source, with pure elements left over or the alloy's proportions shifted, the same cells would give −2.38 J/m², or less if those elements reacted in turn", "along (001) this ordered alloy is a stack of pure planes, and the search tried only three of each face's four endings, so which parent compound's layer meets the contact, and a surplus of up to a plane, may come from that limit or from only a slight preference"]}, "run_times": ["structure search with the learned potential PET-MAD, 2 runs (89 to 140 atoms): 553 to 953 s each on 16 vCPUs (AMD EPYC).", "r²SCAN relaxation in our DFT code, 2 runs (89 to 140 atoms): 137 to 889 s each on 16 vCPUs (AMD EPYC, Intel Xeon).", "r²SCAN single point in our DFT code (89 atoms): 719 s on 16 vCPUs (AMD EPYC).", "r²SCAN single point in our DFT code (140 atoms): 168 s on 60 vCPUs (AMD EPYC)."]}